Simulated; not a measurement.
{"formula": "CaGeAs", "space_group": "P4/nmm", "property": "electric field gradients and quadrupole couplings", "method": {"name": "r²SCAN", "program": "dft", "known_error": "In our tests on 74 crystals, 83 quadrupole couplings of various elements lay typically 10% from the measured ones, and within 25% four times in five, though small ones can be far off."}, "notes": ["The gradients are for atoms at rest. Vzz is the tensor's principal value of largest size. A coupling is the size of eQVzz/h, for the isotope's tabulated quadrupole moment Q (Stone, IAEA, INDC(NDS)-0833, 2021)."], "caution": "Some of these results are doubtful; see the notes after them.", "structure": {"origin_choice": 2, "cell": {"a": 4.153, "c": 8.45}, "sites": [["Ca", "2c", 0.25, 0.25, 0.1809], ["Ge", "2c", 0.25, 0.25, 0.545], ["As", "2c", 0.25, 0.25, 0.8236]], "relaxed_in": "r²SCAN", "starting_structure": "a calculated one from the Alexandria database"}, "values": {"sites": {"Ca": {"Vzz_1e21_V_per_m2": 3.39, "asymmetry": 0.0, "isotope": "43Ca", "quadrupole_coupling_size_MHz": 3.35, "highest_NQR_line_MHz": 0.718}, "Ge": {"Vzz_1e21_V_per_m2": -14.5, "asymmetry": 0.0, "isotope": "73Ge", "quadrupole_coupling_size_MHz": 68.8, "highest_NQR_line_MHz": 11.5}, "As": {"Vzz_1e21_V_per_m2": 15.8, "asymmetry": 0.0, "Vzz_axis": "along c (towards a neighbouring Ge)", "isotope": "75As", "quadrupole_coupling_size_MHz": 119, "highest_NQR_line_MHz": 59.3}}}, "ground_state": {"method": "r²SCAN", "program": "dft", "energy_above_hull_meV_per_atom": 111, "magnetic_order": "none"}, "notes_on_the_results": {"notes": ["By Löwdin's projections, As's p orbital along the axis of Vzz holds 1.12 electrons, and the two across it 1.44 each on average. These counts move charge from anions to cations, so they compare only between sites with like neighbours, and to about 0.03 electron. In our tests such counts followed large changes of a gradient, but not always those of about 10%.", "At Ca and Ge, a coarser mesh of k-points may change the gradient by up to a quarter, or by 0.04 × 10²¹ V/m² where it is small."]}, "run_times": {"this_property": ["r²SCAN single point with electric field gradients (6 atoms, 2,700 k-points): 6 s on 16 vCPUs (AMD EPYC).", "r²SCAN single point with electric field gradients (6 atoms, 1,210 k-points): 9 s on 4 vCPUs (AMD EPYC).", "r²SCAN single point (6 atoms, 576 k-points): 8 s on 4 vCPUs (AMD EPYC).", "Together these used 2.7 vCPU-minutes."]}}